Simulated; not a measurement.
{"formula": "Hf7TiO16", "space_group": "P1", "property": "vacancy", "of": {"defect": "Hf vacancy", "site": ["Hf", "1a", 0.9709, 0.9864, 0.4948], "charge": 0}, "method": {"name": "r²SCAN supercell, relaxed in a fixed cell", "program": "dft", "known_error": "In 25 pure metals the vacancy's energy was 0.3 eV from the measured one on average and up to 1.1 eV off, and five vacancies other than O's in compounds with a gap were 0.2 to 1.1 eV too low; no alloy or metallic compound was checked, and of magnetic compounds only two oxides, whose O vacancies were 0.3 and 0.9 eV too high."}, "notes": ["Those differ slightly, which adds to the error of any difference between the runs, and can by itself fail a check.", "It is in a supercell of 96 atoms that repeats every 10.1 Å.", "In the compound the chemical potential of Hf is at most its element's, and wherever it is lower, the vacancy costs less by as much.", "Only the neutral defect was calculated, though in a crystal with a gap a charged one may cost less.", "An element's sites are numbered in the order in which the structure lists them.", "The values leave out spin–orbit coupling.", "The remaining notes are on the crystal's structure and ground state.", "In a wide-gap oxide of Ti, V, Nb, Ta, Mo or W, the gap in r²SCAN is typically 0 to 15% below the measured edge of absorption, by our tests."], "values": {"formation_energy_with_its_atom_put_in_its_element_eV": 15.07, "element_as": "hcp Hf (space group P6_3/mmc)", "change_of_net_moment_muB": 0.0}, "structure": {"cell": {"a": 7.06, "b": 7.124, "c": 7.235, "alpha": 118.87, "beta": 119.17, "gamma": 90.49}, "sites": [["Hf", "1a", 0, 0, 0], ["Hf", "1a", 0.0075, 0.5163, 0.0634], ["Hf", "1a", 0.0269, 0.5351, 0.5632], ["Hf", "1a", 0.4781, 0.4805, 0.4979], ["Hf", "1a", 0.4913, 0.5043, 0.9958], ["Hf", "1a", 0.5164, 0.0303, 0.5565], ["Hf", "1a", 0.9709, 0.9864, 0.4948], ["Ti", "1a", 0.5167, 0.0335, 0.071], ["O", "1a", 0.0901, 0.3517, 0.2545], ["O", "1a", 0.1578, 0.5201, 0.8902], ["O", "1a", 0.1704, 0.915, 0.8098], ["O", "1a", 0.2937, 0.1664, 0.6597], ["O", "1a", 0.3516, 0.706, 0.3921], ["O", "1a", 0.3646, 0.1249, 0.3001], ["O", "1a", 0.3793, 0.6273, 0.7487], ["O", "1a", 0.4819, 0.3355, 0.1593], ["O", "1a", 0.5891, 0.8594, 0.2433], ["O", "1a", 0.6491, 0.0246, 0.9026], ["O", "1a", 0.6568, 0.4096, 0.7998], ["O", "1a", 0.8001, 0.6686, 0.6678], ["O", "1a", 0.8363, 0.2129, 0.3938], ["O", "1a", 0.8638, 0.6293, 0.3029], ["O", "1a", 0.8755, 0.1294, 0.7555], ["O", "1a", 0.9851, 0.8443, 0.1669]], "relaxed_in": "r²SCAN", "starting_structure": "an ordered model of a disordered alloy, made by putting other elements into a structure from the Materials Project or the Crystallography Open Database and relaxing it with the learned potential PET-OMat"}, "ground_state": {"method": "r²SCAN", "program": "dft", "energy_above_hull_meV_per_atom": 38, "magnetic_order": "none"}, "notes_on_the_results": {"notes": ["Of the sites that DFT relaxed, the cheapest is Hf7. With no atom moved, it would take 19.91 eV in a run without spin, and perhaps far less with spin.", "Relaxing moves the nearest atoms: 7 O by between 0.44 Å inwards and 0.91 Å outwards. The distances that shorten by 0.4 Å or more, to under 3.6 Å, are 1 Hf–O from 3.34 to 2.44 Å, 1 Hf–O from 3.13 to 2.67 Å, 2 O–O from 2.68 to 1.47 Å, 1 Hf–O from 3.65 to 3.05 Å, 1 Hf–O from 4.02 to 3.09 Å, 1 Hf–O from 4.19 to 3.46 Å and 6 more, which may include new bonds.", "The crystal's gap in r²SCAN is 3.46 eV, and the vacancy leaves 2.0 electrons in it, about 0.4 eV above the valence band. Further filled levels lie up to about 0.3 eV above the valence band.", "A learned potential (PET-OMat) gave DFT its first guess. It also pushed the atoms around this vacancy to look for other minima, and the lowest that it reached in that way led DFT to a higher form. Six further starting structures for DFT, on one of the sites, had a new bond or two between the vacancy's anions. Those gave no clearly lower form. Also relaxed: Hf7 from a pushed guess, 0.07 eV higher (its largest move is O's 1.79 Å and its shortest new contact is O–O at 1.21 Å); Hf7 from a starting structure with bonded anions, 0.37 eV higher (its largest move is O's 1.05 Å and its shortest new contact is O–O at 1.21 Å); Hf7 from the undistorted crystal, 0.53 eV higher (its largest move is O's 0.96 Å and its shortest new contact is O–O at 1.46 Å); Hf7 from a starting structure with bonded anions, 1.83 eV higher; Hf7 from a starting structure with bonded anions, 2.00 eV higher; Hf7 from a starting structure with bonded anions, 2.37 eV higher; Hf7 from a starting structure with bonded anions, 2.46 eV higher; Hf7 from a starting structure with bonded anions, 2.53 eV higher. Further sites were relaxed only with that potential, which puts Hf6, Hf3, Hf1 and 3 more higher, though it can misrank them."]}, "run_times": {"this_property": ["The learned potential PET-OMat, relaxations of a supercell with a vacancy (95 atoms, 7 defect positions): 2.3 min on 16 vCPUs (Intel Xeon).", "r²SCAN relaxation in a fixed cell, 14 runs (8 k-points): from 82 s (96 atoms, 6 steps) to 8.2 min (95 atoms, spin-polarised, 16 steps) on 16 vCPUs, summing to 65 min.", "r²SCAN single point, 23 runs: from 31 s (24 atoms, 108 k-points) to 4.4 min (95 atoms, 3×3×3 k-mesh, spin-polarised) on 16 vCPUs (AMD EPYC), summing to 42 min.", "r²SCAN single point (24 atoms, 32 k-points): 31 s on 4 vCPUs (AMD EPYC).", "r²SCAN single point, 2 runs (95 atoms, 8 k-points, spin-polarised): 7.8 to 10 min each on 16 vCPUs (AMD EPYC).", "r²SCAN single point, 2 runs (95 atoms, 8 k-points, spin-polarised): 18 to 46 min each on 32 vCPUs (Intel Xeon).", "r²SCAN single point, with its SCF unconverged (95 atoms, 8 k-points, spin-polarised): 33 min on 16 vCPUs (AMD EPYC).", "Together these used 77 vCPU-hours.", "Its runs, timed or not, include those on the perfect crystal, but not any shared ones behind its element's energy."]}}